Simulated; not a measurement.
{"formula": "Lu2Ge2O7", "space_group": "Fd-3m", "property": "band gap under pressure", "method": {"name": "r²SCAN, from cells of slightly less and more volume with the shape and atoms relaxed, at 0 K", "program": "dft", "known_error": "In our tests of r²SCAN on nine mostly stiff crystals without moments, the gap's dE/d ln V was on average 1.0 eV from the measured one and its dE/dP 7 meV per GPa, though a soft crystal's error per GPa can be many times that."}, "notes": ["The remaining notes are on the crystal's structure and ground state.", "The gap in r²SCAN is typically 20 to 30% too narrow, by our tests."], "structure": {"origin_choice": 2, "cell": {"a": 9.815}, "sites": [["Lu", "16c", 0, 0, 0], ["Ge", "16d", 0.5, 0.5, 0.5], ["O", "8a", 0.125, 0.125, 0.125], ["O", "48f", 0.4218, 0.125, 0.125]], "relaxed_in": "r²SCAN", "starting_structure": "a guess, made by putting other elements into another crystal's structure, and relaxing or resizing it with learned potentials"}, "values": {"gap_slope_with_pressure_meV_per_GPa": 54.9, "gap_slope_with_log_volume_eV": -12.4, "least_direct_gap_slope_with_log_volume_eV": -13.0, "hydrostatic_bulk_modulus_GPa": 226}, "ground_state": {"method": "r²SCAN", "program": "dft", "energy_above_hull_meV_per_atom": 0, "band_gap_eV": 4.11, "magnetic_order": "none"}, "notes_on_the_results": {"notes": ["With 2% less and more volume (steps of 0.02 in ln V), and the shape and atoms relaxed, the pressure changes by +4.72 and −4.32 GPa, which is a bulk modulus of 226 GPa.", "The r²SCAN gap changes by +250 meV when squeezed and by −246 meV when stretched, so dE/d ln V is −12.41 eV and dE/dP is 54.9 meV per GPa.", "The least direct gap changes by +262 meV when squeezed and by −256 meV when stretched, so its dE/d ln V is −12.95 eV and its dE/dP is 57.3 meV per GPa."]}, "run_times": {"this_property": ["r²SCAN relaxation in a fixed cell, 3 runs (22 atoms, 6×6×6 k-mesh): from 9 s (2 steps) to 11 s (3 steps) on 16 vCPUs (AMD EPYC), summing to 30 s.", "r²SCAN single point with band energies, 3 runs (22 atoms, 4×4×4 k-mesh, bands at 23 k-points): 13 to 16 s each on 4 vCPUs (AMD EPYC), summing to 43 s.", "Together these used 11 vCPU-minutes."]}}